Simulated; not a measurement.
{"formula": "Sc4Ag", "space_group": "I4/mmm", "property": "electric field gradients and quadrupole couplings", "method": {"name": "r²SCAN", "program": "dft", "known_error": "In our tests on 74 crystals, none a known magnet or with a U, 83 quadrupole couplings lay typically 10% from the measured ones, but small ones can be far off, and in four salts with nearly degenerate d orbitals Fe's Mössbauer splittings were mostly 1.6 to 3 times too large."}, "notes": ["The gradients are for atoms at rest. Vzz is the tensor's principal value of largest size. A coupling is the size of eQVzz/h, for the isotope's tabulated quadrupole moment Q (Stone, IAEA, INDC(NDS)-0833, 2021). A site's number counts its element's sites in the structure's order.", "The gradients are those of the magnetic state, whose order, uneven filling of the orbitals or slight distortion can give a site a gradient or an asymmetry that the structure's symmetry forbids. Where it makes a site's atoms differ, the largest is given. An NQR line leaves out the hyperfine field of that order, which would split it.", "The remaining notes are on the crystal's structure and ground state.", "r²SCAN can give a metal moments that are too large, or that the real one lacks, and can choose the wrong order."], "caution": "Some of these results are doubtful; see the notes after them.", "structure": {"cell": {"a": 3.353, "c": 20.688}, "sites": [["Sc", "4e", 0, 0, 0.1938], ["Sc", "4e", 0, 0, 0.415], ["Ag", "2a", 0, 0, 0]], "relaxed_in": "r²SCAN", "starting_structure": "a calculated one from the Alexandria database"}, "values": {"sites": {"Sc1": {"Vzz_1e21_V_per_m2": 0.12, "asymmetry": 0.0, "Vzz_axis": "along c", "isotope": "45Sc", "quadrupole_coupling_size_MHz": 0.628, "highest_NQR_line_MHz": 0.135}, "Sc2": {"Vzz_1e21_V_per_m2": 0.01}, "Ag": {"Vzz_1e21_V_per_m2": -2.69, "asymmetry": 0.0}}}, "ground_state": {"method": "r²SCAN", "program": "dft", "energy_above_hull_meV_per_atom": 50, "magnetic_order": "ferromagnetic"}, "notes_on_the_results": {"notes": ["At Sc2, a coarser mesh of k-points changes the gradient by 128%.", "At Ag, a coarser mesh of k-points may change the gradient by up to a quarter, or by 0.04 × 10²¹ V/m² where it is small.", "At Sc2 the asymmetry comes out as 0.00, with Vzz along c, and 45Sc's coupling and highest NQR line as 0.068 and 0.015 MHz. Only Vzz is given as a value, and it shows only that the gradient is near zero, since in a metal so small a one may be mostly the k-mesh's noise."]}, "run_times": {"this_property": ["r²SCAN single point with electric field gradients (5 atoms, 3,456 k-points, spin-polarised): 98 s on 16 vCPUs (Intel Xeon).", "r²SCAN single point with electric field gradients (5 atoms, 1,600 k-points, spin-polarised): 61 s on 4 vCPUs (Intel Xeon).", "Together these used 30 vCPU-minutes."]}}